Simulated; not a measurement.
{"formula": "Ba2Cu2In", "space_group": "Cmmm", "property": "electric field gradients and quadrupole couplings", "method": {"name": "r²SCAN", "program": "dft", "known_error": "In our tests on 74 crystals, 83 quadrupole couplings of various elements lay typically 10% from the measured ones, and within 25% four times in five, though small ones can be far off."}, "notes": ["The gradients are for atoms at rest. Vzz is the tensor's principal value of largest size. A coupling is the size of eQVzz/h, for the isotope's tabulated quadrupole moment Q (Stone, IAEA, INDC(NDS)-0833, 2021).", "Spin–orbit coupling is left out, which can move the gradients at and beside In. In our tests it moved some heavy elements' by next to nothing, and Bi's in Bi₂Se₃ by over half."], "caution": "Some of these results are doubtful; see the notes after them.", "values": {"sites": {"Ba": {"Vzz_1e21_V_per_m2": -4.79, "asymmetry": 0.28, "isotope": "137Ba", "quadrupole_coupling_size_MHz": 27.3, "highest_NQR_line_MHz": 13.8}, "Cu": {"Vzz_1e21_V_per_m2": 5.45, "asymmetry": 0.14, "Vzz_axis": "along c", "isotope": "63Cu", "quadrupole_coupling_size_MHz": 29.0, "highest_NQR_line_MHz": 14.5}, "In": {"Vzz_1e21_V_per_m2": -3.82, "asymmetry": 0.63, "isotope": "115In", "quadrupole_coupling_size_MHz": 71.3, "highest_NQR_line_MHz": 11.5}}}, "structure": {"cell": {"a": 4.316, "b": 15.774, "c": 4.372}, "sites": [["Ba", "4i", 0, 0.1286, 0], ["Cu", "4j", 0, 0.2891, 0.5], ["In", "2c", 0.5, 0, 0.5]], "relaxed_in": "r²SCAN", "starting_structure": "a calculated one from the Alexandria database"}, "ground_state": {"method": "r²SCAN", "program": "dft", "energy_above_hull_meV_per_atom": 97, "magnetic_order": "none"}, "notes_on_the_results": {"notes": ["By Löwdin's projections, Cu's d orbitals hold 9.79 electrons, and dxy + dx²−y² − (dxz + dyz)/2 − dz² is 0.00, with z along the axis of Vzz. These counts move charge from anions to cations, so they compare only between sites with like neighbours, and to about 0.03 electron. A positive imbalance makes Vzz more positive, but uneven p orbitals, which aren't counted, often outweigh it.", "At Ba and In, a coarser mesh of k-points may change the gradient by up to a quarter, or by 0.04 × 10²¹ V/m² where it is small."]}, "run_times": {"this_property": ["r²SCAN single point with electric field gradients (5 atoms, 2,688 k-points): 14 s on 16 vCPUs (AMD EPYC).", "r²SCAN single point with electric field gradients (5 atoms, 1,350 k-points): 31 s on 4 vCPUs (AMD EPYC).", "r²SCAN single point (5 atoms, 576 k-points): 26 s on 4 vCPUs (AMD EPYC).", "Together these used 7.5 vCPU-minutes."]}}